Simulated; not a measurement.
{"formula": "SnBrCl", "space_group": "Pnma", "property": "Seebeck coefficient against doping and temperature", "of": {"carriers": "electrons"}, "method": {"name": "Boltzmann equation at a constant relaxation time, on HSE06's bands with spin–orbit coupling, as our own script fitted them to its levels and r²SCAN's", "program": "The DFT code and BoltzTraP2 26.3.1", "known_error": "In our only tests with gaps over 1 eV in r²SCAN, on three oxides and TiCoSb, whose gaps reach 2.2 eV, it fell short of all 14 measured coefficients, typically by a third. Our checks add no k-points between the lines that a note describes, so a value can occasionally be off by several times what they show, above all where many bands cross near an edge, as in a supercell."}, "notes": ["Each mass is that of one parabolic band with as many electrons and the same conductivity or Seebeck coefficient.", "The values without an axis are for grains of all orientations side by side.", "While one sign of carrier conducts, the coefficient depends on how the relaxation time changes with energy, and not on its length. The second set of values has scattering in proportion to the density of states, which in doped crystals missed measurements by more, nearly always falling short, and sometimes had the wrong sign.", "The highest power factor is sought among the dopings of 10¹⁷ to 10²¹ per cm³ that give the coefficient the carriers' own sign, and leave the Fermi level within 0.5 eV of the gap.", "Doping only moves the Fermi level in the static crystal's bands, which is crude at 10²¹ per cm³. Phonon drag and polarons are left out, and whether the crystal can be so doped or so heated isn't calculated.", "The remaining notes are on the crystal's structure and ground state.", "The gap of a halide in r²SCAN+rVV10 is typically 25 to 35% too narrow, by our tests."], "structure": {"cell": {"a": 8.3, "b": 4.18, "c": 9.817}, "sites": [["Sn", "4c", 0.1406, 0.25, 0.162], ["Br", "4c", -0.0038, 0.25, 0.6736], ["Cl", "4c", 0.3489, 0.25, 0.445]], "relaxed_in": "r²SCAN+rVV10", "starting_structure": "a calculated one from the Materials Cloud three-dimensional crystals database, as copied in the data set Massive Atomic Diversity"}, "values": {"net_doping_per_cm3": [1e+18, 1e+19, 1e+20, 1e+21], "seebeck_coefficient_microvolt_per_K": {"300 K": [-554, -357, -168, -30], "600 K": [-627, -429, -233, -65], "900 K": [-670, -471, -274, -97]}, "seebeck_coefficient_with_scattering_by_density_of_states_microvolt_per_K": {"300 K": [-524, -328, -148, -12], "600 K": [-601, -403, -208, -28], "900 K": [-637, -438, -241, -50]}, "seebeck_coefficient_by_axis_microvolt_per_K": {"a": {"300 K": [-582, -384, -187, -10], "600 K": [-637, -439, -239, -59], "900 K": [-677, -478, -280, -115]}, "b": {"300 K": [-556, -358, -168, -31], "600 K": [-626, -428, -232, -61], "900 K": [-666, -467, -270, -88]}, "c": {"300 K": [-530, -333, -152, -43], "600 K": [-626, -428, -237, -93], "900 K": [-686, -488, -294, -130]}}, "conductivity_over_relaxation_time_1e18_per_ohm_m_s": {"300 K": [0.041, 0.41, 4.0, 33], "600 K": [0.038, 0.38, 3.8, 31], "900 K": [0.036, 0.35, 3.5, 29]}, "conductivity_over_relaxation_time_by_axis_1e18_per_ohm_m_s": {"a": {"300 K": [0.011, 0.12, 1.2, 11], "600 K": [0.012, 0.12, 1.3, 10], "900 K": [0.012, 0.12, 1.2, 9.9]}, "b": {"300 K": [0.095, 0.95, 9.3, 76], "600 K": [0.089, 0.89, 8.7, 71], "900 K": [0.081, 0.81, 8.0, 64]}, "c": {"300 K": [0.017, 0.17, 1.4, 13], "600 K": [0.014, 0.14, 1.4, 13], "900 K": [0.013, 0.13, 1.3, 13]}}, "fermi_level_above_the_conduction_band_bottom_eV": {"300 K": [-0.11, -0.05, 0.03, 0.23], "600 K": [-0.26, -0.14, -0.01, 0.22], "900 K": [-0.44, -0.26, -0.07, 0.2]}, "conductivity_mass_in_electron_masses": {"300 K": [0.69, 0.69, 0.7, 0.85], "600 K": [0.73, 0.73, 0.74, 0.9], "900 K": [0.79, 0.79, 0.81, 0.97]}, "seebeck_mass_in_electron_masses": {"300 K": [1.6, 1.6, 1.6, 1.0], "600 K": [1.4, 1.4, 1.4, 1.1], "900 K": [1.3, 1.3, 1.3, 1.2]}, "highest_power_factor_over_relaxation_time_1e10_W_per_m_K2_s": {"300 K": 11, "600 K": 23, "900 K": 34}, "doping_at_that_power_factor_per_cm3": {"300 K": 1e+20, "600 K": 2e+20, "900 K": 4e+20}, "seebeck_coefficient_at_that_power_factor_microvolt_per_K": {"300 K": -156, "600 K": -167, "900 K": -167}, "gap_of_these_bands_eV": 3.33}, "ground_state": {"method": "r²SCAN+rVV10", "program": "dft", "energy_above_hull_meV_per_atom": 0, "magnetic_order": "none"}, "notes_on_the_results": {"notes": ["The bands are r²SCAN's, corrected by a fit to HSE06's own levels at 39 k-points. Near the edges the fit misses a point that is left out of it by about 2 meV, on average.", "The bands have a gap of 3.33 eV, against a gap of 2.90 eV in r²SCAN with spin–orbit coupling.", "Within 0.3 eV of their bottom, the conduction bands have minima at a point near k = (0, 0, 0.36) (2 valleys). Here k is in the reciprocal axes of the conventional cell. Valleys with a barrier of under 15 meV between them count as one. Where two bands cross, the interpolation can make the crossing look like a valley.", "The sums count the calculated bands' states within 1.2 eV of the band edges, with BoltzTraP2's limit on the Fermi function's argument (fd._FD_XMAX) set to 60. For the second set, our script finds the mean squared velocity at each energy in bins of 0.005 meV, on up to eight randomly shifted k-meshes.", "BoltzTraP2 interpolated the bands from 433 k-points that symmetry leaves distinct, and misses further points near the edges by about 1 meV. The crystal's lattice planes lie up to 9.8 Å apart, so each k-point near a band edge was put on a line of 12 across the zone, at right angles to those planes. As a check, the sums were repeated with lines of half as many, and with a Fourier series that is smoother from one line to the next, each time with other random shifts. That changes the given tables of Seebeck coefficients and conductivities by 3% or less, with a coefficient's size taken as at least 86 μV/K and at most 500."]}, "run_times": {"this_property": ["r²SCAN single point, 2 runs (12 atoms): 8 s (36 k-points) and 13 s (120 k-points) on 4 vCPUs (AMD EPYC).", "r²SCAN single point with band energies (12 atoms, 36 k-points, bands at 68 k-points): 9 s on 16 vCPUs (AMD EPYC).", "r²SCAN single point with band energies, 2 runs (12 atoms, 36 k-points): 9 s (bands at 7 k-points) and 12 s (bands at 28 k-points) on 4 vCPUs (AMD EPYC).", "r²SCAN+SOC single point with band energies, 5 runs (12 atoms, 36 k-points): from 7 s (bands at 8 k-points) to 49 s (bands at 120 k-points) on 16 vCPUs (AMD EPYC), summing to 1.9 min.", "Gaussian-process model of a hybrid's correction to the bands, 3 runs: 1 to 2 s each on 4 vCPUs (Intel Xeon), summing to 4 s.", "HSE06+SOC single point with band energies, 2 runs (12 atoms, 12 k-points, light settings): 1.8 min (bands at 13 k-points) and 4.1 min (bands at 18 k-points) on 16 vCPUs.", "r²SCAN+SOC single point with band energies, 2 runs (12 atoms, 36 k-points): 66 s (bands at 109 k-points) and 1.9 min (bands at 110 k-points) on 16 vCPUs (Intel Xeon).", "BoltzTraP2, band interpolation and Boltzmann transport, 3 runs (12 atoms, 9 bands): from 8 s (329 irreducible k-points) to 10 s (433 irreducible k-points) on 4 vCPUs (AMD EPYC), summing to 27 s.", "BoltzTraP2, band interpolation and search for valleys (12 atoms, 9 bands, 220 irreducible k-points): 3 s on 4 vCPUs (AMD EPYC).", "Together these used 3.0 vCPU-hours."]}}